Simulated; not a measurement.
{"formula": "La2RuPt3Ge4", "space_group": "P-4m2", "property": "orbital make-up of the electronic states", "method": {"name": "r²SCAN, with Löwdin's projections of the states", "program": "our DFT code", "known_error": "In our tests on 61 crystals, our DFT code and VASP agreed within 0.05 eV on a centre and 1 point on a share nine times in ten, but another choice of orbitals often changes a share by 10 to 60% of itself, and typically moves a centre by 0.1 eV, or by 0.3 for an early metal's d and 0.7 for a metal's p."}, "notes": ["Our DFT code projects the states on free atoms' orbitals, made orthogonal by Löwdin's method, and our own script averages over energy, so counts and shares are approximate.", "A shell's centre is the mean energy of the middle 80% of its filled states, over all its element's atoms, and its marks are the means around their 10% and 90% points. Its count includes its share of the bonds, so a formally empty shell has one too.", "Energies are from the Fermi level, and states are counted down to −12 eV, or −17 for La 5d, Ge 4s and Ge 4p. A shell may have gaps between its marks, so its centre is a mean and needn't be a level. Weight in a distant band can pull a mark far out, and the centre too.", "Densities of states are of both spins, and are converged to about 5%, except beside narrow peaks and in dips. Those at the Fermi level are averaged over about 0.1 eV, so beside a steep edge they take in its tail.", "The rest of the states lies in shells that aren't named, such as most elements' outer s, or in no orbital, as between the atoms. Most metals' empty p shells aren't projected on, so their neighbours' counts and shares take in part of that weight.", "The d shell of La is wide enough to take in part of the neighbours' states, so its weight in the filled states and at the Fermi level can be too high.", "The f shell of La is empty in the free atom, so its count is mixed in from other states, and its weight in the filled states and at the Fermi level depends much on the projection.", "These states are calculated without spin–orbit coupling, which would split Pt 5d."], "structure": {"cell": {"a": 4.31, "c": 10.292}, "sites": [["La", "2g", 0, 0.5, 0.2551], ["Ru", "1a", 0, 0, 0], ["Pt", "1b", 0.5, 0.5, 0], ["Pt", "2g", 0, 0.5, 0.6276], ["Ge", "1c", 0.5, 0.5, 0.5], ["Ge", "1d", 0, 0, 0.5], ["Ge", "2g", 0, 0.5, 0.8726]], "relaxed_in": "r²SCAN", "starting_structure": "a calculated one from the Alexandria database"}, "values": {"filled_shells": {"La 5d": {"electrons_per_atom": 2.1, "centre_eV": -2.92, "lower_mark_eV": -8.3, "upper_mark_eV": -0.4}, "La 4f": {"electrons_per_atom": 0.2, "centre_eV": -2.18, "lower_mark_eV": -5.6, "upper_mark_eV": -0.4}, "Ru 4d": {"electrons_per_atom": 7.4, "centre_eV": -2.33, "lower_mark_eV": -4.7, "upper_mark_eV": -1.0}, "Pt 5d": {"electrons_per_atom": 8.9, "centre_eV": -4.14, "lower_mark_eV": -5.9, "upper_mark_eV": -2.2}, "Ge 4s": {"electrons_per_atom": 1.4, "centre_eV": -9.23, "lower_mark_eV": -11.0, "upper_mark_eV": -3.0}, "Ge 4p": {"electrons_per_atom": 2.7, "centre_eV": -3.81, "lower_mark_eV": -6.6, "upper_mark_eV": -0.9}}, "states_at_the_fermi_level_per_eV_per_atom": 0.36, "mean_states_per_eV_per_atom_in_ranges_from_the_fermi_level": {"−1.5 to 0 eV": 0.51, "−0.3 to 0 eV": 0.34, "0 to 0.3 eV": 0.47, "0 to 1.5 eV": 0.46}, "shares_at_the_fermi_level_percent": {"La 5d": 29, "Ge 4p": 27, "Pt 5d": 15, "Ru 4d": 14, "Ge 4s": 5, "La 4f": 4, "the rest": 6}, "states_at_the_fermi_level_per_eV_per_atom_of_its_element": {"La 5d": 0.53, "La 4f": 0.066, "Ru 4d": 0.51, "Pt 5d": 0.17, "Ge 4s": 0.047, "Ge 4p": 0.24}}, "ground_state": {"method": "r²SCAN", "program": "our DFT code", "energy_above_hull_meV_per_atom": 0, "magnetic_order": "none"}, "notes_on_the_results": {"notes": ["Within 1.5 eV of the Fermi level the density of states, per eV and atom and averaged over about 0.1 eV, is highest (0.77) at the lower end of that range. Within 1.5 eV of the Fermi level it is lowest (0.32) at −0.35 eV."]}, "run_times": {"this_property": ["Our DFT code, r²SCAN single point with density of states (10 atoms, 256 k-points, 1,575-point k-mesh for the density of states): 32 s on 16 vCPUs (AMD EPYC)."]}}